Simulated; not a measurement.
{"formula": "C15H20BrNO3", "space_group": "P2_1", "property": "orbital make-up of the electronic states", "method": {"name": "r²SCAN+rVV10, with Löwdin's projections of the states", "program": "our DFT code", "known_error": "In our tests on 61 crystals, our DFT code and VASP agreed within 0.05 eV on a centre and 1 point on a share nine times in ten, but another choice of orbitals often changes a share by 10 to 60% of itself, and typically moves a centre by 0.1 eV, or by 0.3 for an early metal's d and 0.7 for a metal's p."}, "notes": ["Our DFT code projects the states on free atoms' orbitals, made orthogonal by Löwdin's method, and our own script averages over energy, so counts and shares are approximate.", "A shell's centre is the mean energy of the middle 80% of its filled states, over all its element's atoms, and its marks are the means around their 10% and 90% points. Its count includes its share of the bonds, so a formally empty shell has one too.", "Energies are from the valence-band top, and states are counted down to −12 eV. A shell may have gaps between its marks, so its centre is a mean and needn't be a level. Weight in a distant band can pull a mark far out, and the centre too.", "The shares of the highest filled and the lowest empty state are means over any states that are degenerate with them. Those within 0.3 eV can differ, since a flatter band nearby can outweigh that state.", "The rest of the states lies in shells that aren't named, such as most elements' outer s, or in no orbital, as between the atoms.", "These states are calculated without spin–orbit coupling, which would split Br 4p.", "The remaining notes are on the crystal's structure and ground state.", "In a crystal of molecules, the gap in r²SCAN+rVV10 was typically 35 to 45% narrower than by G₀W₀ in our tests."], "caution": "Some of these results are doubtful; see the notes after them.", "structure": {"cell": {"a": 7.784, "b": 7.075, "c": 12.96, "beta": 92.13}, "sites": [["C", "2a", 0.0267, 0, 0.1552], ["C", "2a", 0.0319, 0.9023, 0.0618], ["C", "2a", 0.035, 0.8858, 0.4615], ["C", "2a", 0.1399, 0.5228, 0.7922], ["C", "2a", 0.1367, 0.5, 0.2281], ["C", "2a", 0.1785, 0.1715, 0.3062], ["C", "2a", 0.177, 0.0773, 0.2008], ["C", "2a", 0.1844, 0.8862, 0.0101], ["C", "2a", 0.2216, 0.9286, 0.4489], ["C", "2a", 0.2452, 0.3752, 0.3005], ["C", "2a", 0.2831, 0.0539, 0.3822], ["C", "2a", 0.3308, 0.0582, 0.1498], ["C", "2a", 0.3314, 0.9664, 0.0554], ["C", "2a", 0.3411, 0.8132, 0.517], ["C", "2a", 0.4492, 0.1994, 0.7213], ["H", "2a", 0.0522, 0.484, 0.5785], ["H", "2a", 0.004, 0.7432, 0.4333], ["H", "2a", 0.007, 0.8878, 0.5435], ["H", "2a", 0.0848, 0.3387, 0.9709], ["H", "2a", 0.0467, 0.1778, 0.3314], ["H", "2a", 0.0972, 0.8929, 0.76], ["H", "2a", 0.1388, 0.2328, 0.7604], ["H", "2a", 0.1414, 0.4484, 0.1484], ["H", "2a", 0.1865, 0.6444, 0.2291], ["H", "2a", 0.1894, 0.8133, 0.9368], ["H", "2a", 0.2486, 0.4357, 0.3783], ["H", "2a", 0.3101, 0.8266, 0.5984], ["H", "2a", 0.3266, 0.662, 0.4997], ["H", "2a", 0.3777, 0.3742, 0.2747], ["H", "2a", 0.3751, 0.072, 0.702], ["H", "2a", 0.4218, 0.0689, 0.3782], ["H", "2a", 0.4501, 0.1127, 0.184], ["H", "2a", 0.4941, 0.1949, 0.8021], ["H", "2a", 0.4755, 0.8512, 0.5079], ["H", "2a", 0.443, 0.7119, 0.3291], ["O", "2a", 0.038, 0.0122, 0.7423], ["O", "2a", 0.2076, 0.679, 0.7767], ["O", "2a", 0.348, 0.3646, 0.7013], ["N", "2a", 0.2064, 0.3589, 0.763], ["Br", "2a", 0.4581, 0.4501, 0.0136]], "relaxed_in": "r²SCAN+rVV10", "starting_structure": "a measured one from the Crystallography Open Database"}, "values": {"filled_shells": {"C 2p": {"electrons_per_atom": 2.8, "centre_eV": -4.63, "lower_mark_eV": -8.7, "upper_mark_eV": -1.1}, "H 1s": {"electrons_per_atom": 0.7, "centre_eV": -5.01, "lower_mark_eV": -9.3, "upper_mark_eV": -2.3}, "O 2p": {"electrons_per_atom": 4.5, "centre_eV": -3.72, "lower_mark_eV": -7.9, "upper_mark_eV": -0.6}, "N 2p": {"electrons_per_atom": 3.3, "centre_eV": -5.72, "lower_mark_eV": -10.3, "upper_mark_eV": -0.3}, "Br 4p": {"electrons_per_atom": 5.0, "centre_eV": -2.23, "lower_mark_eV": -5.4, "upper_mark_eV": -0.6}}, "shares_within_0.3_eV_of_the_valence_band_top_percent": {"C 2p": 49, "O 2p": 26, "N 2p": 14, "H 1s": 7, "Br 4p": 3, "the rest": 2}, "shares_within_0.3_eV_of_the_conduction_band_bottom_percent": {"C 2p": 82, "O 2p": 3, "N 2p": 3, "Br 4p": 2, "H 1s": 2, "the rest": 8}, "shares_of_the_highest_filled_state_percent": {"C 2p": 80, "H 1s": 9, "O 2p": 6, "N 2p": 2, "Br 4p": 1, "the rest": 1}, "shares_of_the_lowest_empty_state_percent": {"C 2p": 81, "O 2p": 4, "N 2p": 4, "H 1s": 2, "Br 4p": 2, "the rest": 7}}, "ground_state": {"method": "r²SCAN+rVV10", "program": "our DFT code", "energy_above_hull_meV_per_atom": 238, "magnetic_order": "none"}, "notes_on_the_results": {"notes": ["What a shell has below the lowest energy that is counted, as in the 2s bands of N, O and F, is left out, so its count can be short. That limit may run through a band here, so the marks and centres of N 2p may depend on it.", "The remaining notes are on the crystal's structure and ground state.", "Its volume ends 8% smaller than in the measured structure from which it began. The calculation leaves out thermal and zero-point expansion."]}, "run_times": {"this_property": ["Our DFT code, r²SCAN+rVV10 single point with density of states (80 atoms, 48 k-points, 280-point k-mesh for the density of states): 7.7 min on 16 vCPUs (Intel Xeon)."]}}